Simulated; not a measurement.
{"material": "amorphous PTaO₅ on monolayer WSe₂", "family": "amorphous insulators on monolayer channels", "design": {"channel": "WSe2", "host": "P", "guest": "Ta", "share": 0.5, "nitrogen": 0}, "what": "one periodic stack of amorphous PTaO₅ and monolayer WSe₂, with two interfaces", "formula": "Ta18W12H8O94P18Se24", "method": "A stack is periodic, with one perfect trigonal prismatic sheet of 12 formula units between the two faces of a film of the insulator. The film was melted and quenched alone by the learned potential PET-MAD, with every mass set to 25 u, and four hydrogens on each face, which extra anions balance (two H₂O in an oxide). Restraints kept it within 21 Å, the anions apart, and each hydrogen on an anion near its face. That potential, with D3's dispersion, laid the sheet on the film and set the stack's height. Then r²SCAN+rVV10 relaxed its atoms for up to about eight steps at Γ, and r²SCAN at one other k-point lined up the sheet and the film's middle by the potentials at their atoms. The insulator's edges are medians over 6 cells of the glass alone, which PET-MAD quenched and r²SCAN relaxed. They are from PBE0 with 1/ε∞ of exact exchange, in one snapshot of PET-MAD's zero-point and 300 K vibrations. The sheet is cut from the 2H crystal, as r²SCAN+rVV10 relaxes that. Its edges are the free sheet's in HSE06, each moved as spin–orbit coupling moves r²SCAN's. The code is our DFT code, but for the crystal, the spin–orbit shifts and the glass's ε∞, which are VASP's.", "check_against_measurements": {"summary": "This method failed its check, against 20 barriers for holes by photoemission on MoS₂ and WS₂ of one or more layers. A change of insulator was 1.31 eV off (root mean square), where 0.5 was allowed and predicting no change gives 1.28. The values were 1.0 eV off, and the worst, one each of TiO₂ and ZnO, 2.5 eV. Three changes of channel on silica were 0.95 eV off, against 0.57. Six conduction edges by internal photoemission were from 0.4 eV too low to 1.4 eV too high. These figures are from before hydrogen was tethered to the anions in the melt. The channel's gap, which the barrier for electrons subtracts, is unchecked, as are the density, the permittivity and the bonds.", "properties": {}}, "caveats": ["The barriers rest on the dipoles of the film's faces, which the potential and the assumed amount of hydrogen set, and the standard errors leave that out. The potential feels no long-range field, and nothing keeps a film unpolarised. So a stack's barriers are for the film's middle, between faces whose own can differ by 2 eV. An insulator that is grown on a sheet may meet it quite differently, and its screening of the sheet's gap isn't included.", "A stack has a gap if r²SCAN gives it over 0.3 eV at its one k-point. The others are averaged in, and the mean is unsound if they are the majority.", "By our own rule, a cell is partly crystallised if its cations' strongest Bragg peak is over half a perfect crystal's. Glassy ones have 0.15 to 0.4 of it, and some lie between.", "The hybrid's gaps of these glasses can miss those of real films by about 2 eV either way. Silica's is 9.9 eV against a measured 8.9 (Afanas'ev and Stesmans, 2000).", "The quick quench leaves defects in some films, such as molecules of water, or silicon with under four anions."], "this_stack": {"electron_barrier_ev": -0.033, "hole_barrier_ev": 4.676, "r2scan_gap_at_one_k_point_ev": 0.913}, "mean_of_all_stacks": {"electron_barrier_ev": 0.126, "hole_barrier_ev": 4.515, "percent_with_a_gap": 87.5}, "partly_crystallised": false, "strongest_bragg_peak_of_the_cations": 0.185, "closest_pair_across_without_hydrogen": {"atoms": "Se–O", "angstrom": 2.8}, "hydrogens_on_no_anion": 0, "quench_ps": 14.7, "structure_from_learned_potential": {"lattice_angstrom": [[11.424, 0.0, 0.0], [-5.712, 9.894, 0.0], [0.0, 0.0, 27.335]], "sites_fractional": [["W", 0.1748, 0.668, 0.0609], ["Se", 0.8417, 0.3358, 0.9991], ["Se", 0.842, 0.3351, 0.1212], ["W", 0.3432, 0.0017, 0.0598], ["Se", 0.009, 0.669, 1.0], ["Se", 0.0086, 0.668, 0.1221], ["W", 0.1763, 0.1693, 0.06], ["Se", 0.8452, 0.8355, 0.0012], ["Se", 0.8435, 0.8369, 0.122], ["W", 0.3417, 0.5025, 0.0609], ["Se", 0.0091, 0.1689, 0.9993], ["Se", 0.0096, 0.1706, 0.1201], ["W", 0.5086, 0.8354, 0.0605], ["Se", 0.1761, 0.5029, 0.9996], ["Se", 0.1745, 0.5015, 0.1217], ["W", 0.5096, 0.3358, 0.0605], ["Se", 0.1757, 0.0015, 0.9994], ["Se", 0.1788, 0.0036, 0.1203], ["W", 0.6764, 0.6696, 0.0612], ["Se", 0.3432, 0.3367, 0.9997], ["Se", 0.3421, 0.3352, 0.1212], ["W", 0.8431, 0.0025, 0.0605], ["Se", 0.5092, 0.6683, 0.0004], ["Se", 0.5087, 0.6699, 0.1213], ["W", 0.6756, 0.169, 0.0602], ["Se", 0.3417, 0.8335, 0.9998], ["Se", 0.3422, 0.8357, 0.1214], ["W", 0.8423, 0.502, 0.0607], ["Se", 0.5094, 0.1691, 0.9992], ["Se", 0.5089, 0.1684, 0.121], ["W", 0.0106, 0.8354, 0.0613], ["Se", 0.6763, 0.5036, 0.9999], ["Se", 0.6755, 0.5022, 0.1216], ["W", 0.0086, 0.3365, 0.06], ["Se", 0.6758, 0.0013, 0.9999], ["Se", 0.676, 0.0026, 0.1212], ["O", 0.0098, 0.2796, 0.6536], ["P", 0.1482, 0.0356, 0.2534], ["P", 0.0476, 0.2505, 0.4527], ["O", 0.2961, 0.827, 0.5744], ["O", 0.0816, 0.0477, 0.2993], ["Ta", 0.4034, 0.754, 0.424], ["O", 0.2223, 0.5552, 0.8678], ["O", 0.7478, 0.1159, 0.6235], ["O", 0.9625, 0.205, 0.2383], ["O", 0.6772, 0.1453, 0.3956], ["Ta", 0.9026, 0.0163, 0.504], ["O", 0.0498, 0.8173, 0.7527], ["O", 0.5571, 0.5853, 0.3147], ["O", 0.9205, 0.116, 0.4377], ["O", 0.3955, 0.5222, 0.7706], ["O", 0.6781, 0.8468, 0.3143], ["O", 0.7951, 0.83, 0.549], ["O", 0.7133, 0.6405, 0.6098], ["O", 0.7122, 0.2775, 0.8518], ["O", 0.7698, 0.4971, 0.3357], ["O", 0.59, 0.6575, 0.8288], ["O", 0.5725, 0.7587, 0.752], ["Ta", 0.1427, 0.6569, 0.5617], ["O", 0.091, 0.0797, 0.2104], ["Ta", 0.1489, 0.1521, 0.3636], ["O", 0.1684, 0.255, 0.4228], ["P", 0.1441, 0.9485, 0.553], ["O", 0.749, 0.6107, 0.2613], ["O", 0.2891, 0.1042, 0.3643], ["P", 0.5698, 0.0245, 0.4247], ["O", 0.7107, 0.7126, 0.383], ["Ta", 0.835, 0.0135, 0.7519], ["P", 0.0839, 0.6015, 0.3012], ["O", 0.0884, 0.5067, 0.7], ["O", 0.0595, 0.4543, 0.577], ["O", 0.2117, 0.028, 0.8542], ["P", 0.3448, 0.0194, 0.8497], ["O", 0.5383, 0.6213, 0.6727], ["O", 0.0378, 0.9002, 0.6654], ["O", 0.6344, 0.5747, 0.7501], ["O", 0.0312, 0.9729, 0.3887], ["O", 0.0159, 0.1452, 0.7264], ["O", 0.7147, 0.0369, 0.8768], ["O", 0.8618, 0.6717, 0.6917], ["O", 0.0563, 0.0072, 0.5408], ["O", 0.6039, 0.3898, 0.6716], ["P", 0.6159, 0.726, 0.345], ["O", 0.8393, 0.4173, 0.4202], ["O", 0.5376, 0.3851, 0.2742], ["P", 0.6803, 0.3069, 0.6815], ["O", 0.7216, 0.3099, 0.732], ["O", 0.6646, 0.829, 0.6235], ["P", 0.8483, 0.6163, 0.302], ["O", 0.5307, 0.077, 0.4703], ["P", 0.1452, 0.414, 0.8468], ["O", 0.8099, 0.2804, 0.3117], ["O", 0.3612, 0.6833, 0.6926], ["P", 0.9618, 0.8149, 0.7139], ["O", 0.5068, 0.9271, 0.6476], ["O", 0.1259, 0.4127, 0.7916], ["O", 0.7003, 0.8007, 0.9152], ["O", 0.8618, 0.8571, 0.4603], ["O", 0.7813, 0.0477, 0.5266], ["O", 0.7963, 0.9239, 0.8116], ["O", 0.5416, 0.6515, 0.5582], ["Ta", 0.0332, 0.5529, 0.4305], ["O", 0.5329, 0.5667, 0.2206], ["O", 0.1139, 0.889, 0.2412], ["O", 0.4563, 0.1672, 0.8441], ["Ta", 0.6708, 0.5757, 0.6786], ["Ta", 0.7349, 0.3235, 0.3671], ["O", 0.0446, 0.3802, 0.4413], ["O", 0.4861, 0.6969, 0.3736], ["O", 0.1172, 0.7083, 0.8721], ["Ta", 0.8165, 0.2057, 0.8487], ["P", 0.5838, 0.5349, 0.2644], ["Ta", 0.9003, 0.7975, 0.4039], ["O", 0.6046, 0.9163, 0.4386], ["O", 0.3025, 0.3042, 0.3265], ["O", 0.5743, 0.1667, 0.6599], ["P", 0.4469, 0.6973, 0.5316], ["O", 0.0401, 0.2347, 0.3392], ["Ta", 0.65, 0.8411, 0.8614], ["Ta", 0.5487, 0.8012, 0.6812], ["O", 0.4706, 0.0706, 0.306], ["O", 0.5356, 0.0773, 0.5767], ["O", 0.099, 0.4903, 0.2726], ["O", 0.2128, 0.0139, 0.6052], ["Ta", 0.9919, 0.4436, 0.639], ["O", 0.0694, 0.7949, 0.5526], ["O", 0.3333, 0.925, 0.8065], ["O", 0.304, 0.1238, 0.257], ["O", 0.2222, 0.3347, 0.859], ["O", 0.2744, 0.0071, 0.5214], ["O", 0.34, 0.8216, 0.4764], ["O", 0.4624, 0.791, 0.8656], ["O", 0.0262, 0.5365, 0.351], ["Ta", 0.978, 0.3, 0.291], ["O", 0.6916, 0.9713, 0.7116], ["O", 0.8357, 0.1663, 0.7845], ["Ta", 0.4167, 0.9554, 0.5268], ["O", 0.5155, 0.8488, 0.5401], ["P", 0.6041, 0.0702, 0.6249], ["O", 0.0598, 0.221, 0.5064], ["O", 0.056, 0.6316, 0.6242], ["O", 0.0657, 0.5977, 0.4968], ["Ta", 0.2889, 0.7559, 0.8451], ["O", 0.0048, 0.3268, 0.8715], ["O", 0.1312, 0.151, 0.6484], ["P", 0.1751, 0.0381, 0.6579], ["P", 0.6871, 0.746, 0.5838], ["O", 0.3475, 0.9367, 0.8927], ["P", 0.5462, 0.6245, 0.7757], ["O", 0.9528, 0.5929, 0.2724], ["O", 0.3038, 0.617, 0.5517], ["O", 0.8018, 0.3782, 0.6438], ["O", 0.444, 0.9362, 0.3907], ["O", 0.9177, 0.7487, 0.3283], ["O", 0.2614, 0.6766, 0.7823], ["O", 0.4459, 0.6617, 0.4768], ["O", 0.8658, 0.8717, 0.7242], ["O", 0.9792, 0.6917, 0.4219], ["Ta", 0.4109, 0.2276, 0.3168], ["O", 0.2784, 0.0784, 0.6951], ["P", 0.0965, 0.2401, 0.6838], ["O", 0.2207, 0.3651, 0.7028], ["O", 0.2212, 0.6382, 0.41], ["Ta", 0.2411, 0.542, 0.7366], ["O", 0.1964, 0.7415, 0.2965], ["O", 0.556, 0.2854, 0.3643], ["H", 0.4332, 0.0102, 0.2784], ["H", 0.1484, 0.844, 0.2635], ["H", 0.0383, 0.125, 0.2212], ["H", 0.4567, 0.0128, 0.3351], ["H", 0.2111, 0.0975, 0.8343], ["H", 0.0903, 0.7746, 0.8782], ["H", 0.5583, 0.2047, 0.846], ["H", 0.3112, 0.3803, 0.8442]]}, "structure_after_r2scan": {"lattice_angstrom": [[11.424, 0.0, 0.0], [-5.712, 9.894, 0.0], [0.0, 0.0, 27.335]], "sites_fractional": [["W", 0.1766, 0.6431, 0.0561], ["Se", 0.8419, 0.31, 0.9942], ["Se", 0.8436, 0.3106, 0.1169], ["W", 0.3439, 0.9768, 0.0555], ["Se", 0.0102, 0.6441, 0.9952], ["Se", 0.0098, 0.6424, 0.1175], ["W", 0.1767, 0.1437, 0.0555], ["Se", 0.8462, 0.8098, 0.996], ["Se", 0.8439, 0.811, 0.1177], ["W", 0.3432, 0.4766, 0.0562], ["Se", 0.0092, 0.1429, 0.9942], ["Se", 0.0094, 0.1451, 0.1156], ["W", 0.5096, 0.8096, 0.056], ["Se", 0.1773, 0.4774, 0.9947], ["Se", 0.1757, 0.4758, 0.1171], ["W", 0.5098, 0.3103, 0.056], ["Se", 0.1763, 0.9761, 0.9947], ["Se", 0.1791, 0.9783, 0.1166], ["W", 0.6769, 0.644, 0.0564], ["Se", 0.3436, 0.3106, 0.9947], ["Se", 0.3426, 0.3096, 0.1172], ["W", 0.8431, 0.9764, 0.0558], ["Se", 0.5095, 0.6425, 0.9952], ["Se", 0.5096, 0.6438, 0.1172], ["W", 0.6763, 0.144, 0.0561], ["Se", 0.343, 0.8091, 0.9947], ["Se", 0.3432, 0.8103, 0.117], ["W", 0.8428, 0.4768, 0.0559], ["Se", 0.5102, 0.1441, 0.9946], ["Se", 0.5096, 0.1434, 0.117], ["W", 0.0112, 0.8104, 0.0569], ["Se", 0.6763, 0.4776, 0.9949], ["Se", 0.6764, 0.4768, 0.1173], ["W", 0.0094, 0.3107, 0.0551], ["Se", 0.676, 0.9775, 0.9956], ["Se", 0.6765, 0.9768, 0.1171], ["O", 0.0074, 0.2855, 0.655], ["P", 0.1444, 0.0298, 0.2531], ["P", 0.0532, 0.2536, 0.4523], ["O", 0.3012, 0.8371, 0.5756], ["O", 0.0798, 0.0479, 0.2989], ["Ta", 0.4021, 0.7551, 0.4259], ["O", 0.2362, 0.5779, 0.8682], ["O", 0.7476, 0.1331, 0.6255], ["O", 0.9688, 0.2053, 0.2384], ["O", 0.6888, 0.1422, 0.3974], ["Ta", 0.9045, 0.024, 0.5058], ["O", 0.0393, 0.8682, 0.7579], ["O", 0.5566, 0.5709, 0.3224], ["O", 0.9237, 0.1204, 0.4382], ["O", 0.3967, 0.536, 0.7691], ["O", 0.6727, 0.8323, 0.3185], ["O", 0.7998, 0.8479, 0.5521], ["O", 0.7278, 0.6693, 0.6154], ["O", 0.7014, 0.2847, 0.847], ["O", 0.767, 0.4931, 0.3392], ["O", 0.5809, 0.6714, 0.8315], ["O", 0.5687, 0.7751, 0.7544], ["Ta", 0.1482, 0.6653, 0.5632], ["O", 0.0943, 0.0761, 0.2091], ["Ta", 0.1488, 0.1507, 0.3625], ["O", 0.1714, 0.2551, 0.4223], ["P", 0.1481, 0.957, 0.5541], ["O", 0.7419, 0.604, 0.2644], ["O", 0.2858, 0.0964, 0.3651], ["P", 0.5791, 0.0243, 0.4265], ["O", 0.7058, 0.7066, 0.3897], ["Ta", 0.8314, 0.0292, 0.7525], ["P", 0.0804, 0.5998, 0.3039], ["O", 0.0891, 0.5162, 0.7005], ["O", 0.0683, 0.4636, 0.5799], ["O", 0.2055, 0.0439, 0.8443], ["P", 0.3368, 0.0329, 0.8439], ["O", 0.5488, 0.6444, 0.676], ["O", 0.0345, 0.9178, 0.666], ["O", 0.64, 0.5967, 0.7543], ["O", 0.0272, 0.9715, 0.3883], ["O", 0.0161, 0.1456, 0.7251], ["O", 0.7269, 0.0574, 0.8764], ["O", 0.8748, 0.6875, 0.6972], ["O", 0.0604, 0.0158, 0.5421], ["O", 0.6139, 0.4151, 0.6744], ["P", 0.6106, 0.7136, 0.3501], ["O", 0.8398, 0.4137, 0.423], ["O", 0.5371, 0.3766, 0.2776], ["P", 0.6873, 0.328, 0.6794], ["O", 0.7371, 0.3258, 0.7281], ["O", 0.662, 0.8487, 0.6245], ["P", 0.8423, 0.6124, 0.3049], ["O", 0.5377, 0.0794, 0.4709], ["P", 0.1462, 0.4349, 0.8503], ["O", 0.8107, 0.2783, 0.3125], ["O", 0.3619, 0.6965, 0.6932], ["P", 0.9539, 0.8387, 0.715], ["O", 0.5061, 0.9464, 0.6499], ["O", 0.1329, 0.4274, 0.7943], ["O", 0.6998, 0.8151, 0.9149], ["O", 0.8648, 0.8633, 0.4626], ["O", 0.7877, 0.0634, 0.5275], ["O", 0.7948, 0.9327, 0.8096], ["O", 0.5502, 0.6649, 0.5608], ["Ta", 0.0308, 0.5528, 0.4326], ["O", 0.5178, 0.5591, 0.2286], ["O", 0.1038, 0.8808, 0.243], ["O", 0.4513, 0.1795, 0.8409], ["Ta", 0.6823, 0.6009, 0.6842], ["Ta", 0.7388, 0.3198, 0.3681], ["O", 0.0517, 0.3842, 0.4416], ["O", 0.4802, 0.6875, 0.3776], ["O", 0.1105, 0.7191, 0.8665], ["Ta", 0.8182, 0.2282, 0.8496], ["P", 0.5765, 0.5257, 0.2693], ["Ta", 0.8988, 0.798, 0.4064], ["O", 0.609, 0.9141, 0.4419], ["O", 0.3039, 0.2958, 0.326], ["O", 0.5745, 0.1905, 0.6575], ["P", 0.4523, 0.7064, 0.5341], ["O", 0.0441, 0.2382, 0.3394], ["Ta", 0.6506, 0.8603, 0.8624], ["Ta", 0.5473, 0.8179, 0.684], ["O", 0.4637, 0.0527, 0.3044], ["O", 0.5372, 0.0885, 0.5768], ["O", 0.0972, 0.4921, 0.2743], ["O", 0.2143, 0.0205, 0.6068], ["Ta", 0.9923, 0.4513, 0.6402], ["O", 0.0745, 0.8034, 0.5527], ["O", 0.3349, 0.9386, 0.8025], ["O", 0.3005, 0.112, 0.2582], ["O", 0.2028, 0.3418, 0.8679], ["O", 0.2786, 0.0167, 0.5226], ["O", 0.3401, 0.8257, 0.4783], ["O", 0.4655, 0.8195, 0.8655], ["O", 0.0227, 0.5325, 0.3536], ["Ta", 0.9799, 0.2997, 0.2902], ["O", 0.6833, 0.9912, 0.7154], ["O", 0.8461, 0.1835, 0.7863], ["Ta", 0.4199, 0.9634, 0.5274], ["O", 0.5201, 0.8587, 0.5409], ["P", 0.6033, 0.0865, 0.6264], ["O", 0.0663, 0.2263, 0.5061], ["O", 0.0593, 0.6409, 0.6244], ["O", 0.0665, 0.5989, 0.4989], ["Ta", 0.2879, 0.774, 0.8461], ["O", 0.0018, 0.3653, 0.8719], ["O", 0.1398, 0.1677, 0.6479], ["P", 0.1765, 0.0503, 0.6587], ["P", 0.6927, 0.7658, 0.5878], ["O", 0.3305, 0.9492, 0.8885], ["P", 0.5446, 0.6414, 0.778], ["O", 0.9488, 0.5915, 0.2757], ["O", 0.3109, 0.627, 0.5558], ["O", 0.8026, 0.397, 0.6396], ["O", 0.4524, 0.936, 0.3925], ["O", 0.9091, 0.745, 0.3313], ["O", 0.2599, 0.6906, 0.7821], ["O", 0.4464, 0.666, 0.4797], ["O", 0.8375, 0.8729, 0.7155], ["O", 0.9776, 0.691, 0.424], ["Ta", 0.4092, 0.2133, 0.3168], ["O", 0.2786, 0.0873, 0.6961], ["P", 0.0976, 0.2492, 0.6846], ["O", 0.2186, 0.374, 0.7047], ["O", 0.2199, 0.6427, 0.412], ["Ta", 0.2417, 0.5554, 0.7392], ["O", 0.1915, 0.7409, 0.3012], ["O", 0.5565, 0.267, 0.3641], ["H", 0.4184, 0.9864, 0.279], ["H", 0.1423, 0.839, 0.2648], ["H", 0.0423, 0.1229, 0.2182], ["H", 0.4596, 0.0011, 0.334], ["H", 0.1896, 0.0788, 0.8144], ["H", 0.0746, 0.7548, 0.8903], ["H", 0.5539, 0.216, 0.8432], ["H", 0.2999, 0.382, 0.8659]]}, "definitions": "The barrier for holes is the channel's valence edge less the insulator's, and that for electrons is the insulator's conduction edge less the channel's. By our own rule, the glass's valence edge passes over one filled level for every 20 anions, which in oxides usually puts it 0.2 to 0.7 eV under the highest, and with nitrogen can put it further. Its conduction edge passes over up to as many empty levels that are spread over fewer than ten atoms.", "run_times": ["r²SCAN and HSE06 on the channel in our DFT code, 2 runs (3 to 12 atoms): 24 to 45 s each on 16 vCPUs (AMD EPYC, Intel Xeon).", "melt, quench and vibrations of the glass with PET-MAD, 6 runs (105 atoms): 805 to 1,474 s each on 4 vCPUs (AMD EPYC, Intel Xeon).", "r²SCAN relaxation of the glass in our DFT code, 6 runs (105 atoms): 225 to 546 s each on 16 vCPUs (AMD EPYC, Intel Xeon).", "levels of the glass in our DFT code, once with HSE06 and twice with dielectric-dependent PBE0, 6 runs (105 atoms): 241 to 330 s each on 16 vCPUs (AMD EPYC).", "melt and quench of the film with PET-MAD, 16 runs (138 atoms): 1,509 to 2,746 s each on 4 vCPUs (AMD EPYC).", "relaxation of the sheet on the film with PET-MAD and D3, 16 runs (174 atoms): 357 to 805 s each on 4 vCPUs (AMD EPYC, Intel Xeon).", "r²SCAN+rVV10 relaxation of the stack in our DFT code, 16 runs (174 atoms): 94 to 498 s each on 16 vCPUs (AMD EPYC, Intel Xeon)."]}